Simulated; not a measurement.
{"formula": "CaSiN2", "space_group": "Pbca", "property": "relaxed structure and ground state", "method": {"name": "vdW-DF-cx", "program": "VASP 6.6.1", "in_general": "The crystal is relaxed with density functional theory in VASP, a plane-wave PAW code, using vdW-DF-cx, a nonlocal van der Waals functional, with spin. DFT starts from a learned potential's guess (PET-MAD or PET-OMat) where that lies near the starting structure, and from the starting structure too where the guess goes far. A few collinear magnetic orders are tried wherever a moment survives, and the relaxation keeps the starting symmetry unless such an order lowers it. All this is at 0 K, for perfectly ordered crystals, without zero-point energy, spin–orbit coupling or a Hubbard U. VASP gives the energies, forces and stresses, and our own optimiser moves the atoms and the cell, with the stress corrected for the finite cutoff."}, "values": {"volume_Å3_per_atom": 12.02, "density_g_per_cm3": 3.32, "formation_energy_eV_per_atom": -1.397, "band_gap_eV": 3.58, "least_direct_gap_eV": 3.58, "magnetic_order": "none"}, "structure": {"cell": {"a": 5.102, "b": 10.158, "c": 14.848}, "sites": [["Ca", "8c", 0.1521, 0.2255, 0.1873], ["Ca", "8c", 0.2416, 0.5102, 0.5651], ["Si", "8c", 0.182, 0.2299, 0.4372], ["Si", "8c", 0.228, 0.5164, 0.8119], ["N", "8c", 0.0975, 0.5242, 0.2145], ["N", "8c", 0.1532, 0.7221, 0.036], ["N", "8c", 0.1929, 0.5718, 0.4099], ["N", "8c", 0.2196, 0.1817, 0.8368]], "relaxed_in": "vdW-DF-cx", "starting_structure": "a measured one from the Crystallography Open Database", "before_relaxation": {"space_group": "Pbca", "cell": {"a": 5.123, "b": 10.207, "c": 14.823}, "sites": [["Ca", "8c", 0.1538, 0.2259, 0.1876], ["Ca", "8c", 0.2414, 0.5097, 0.565], ["Si", "8c", 0.1828, 0.23, 0.4372], ["Si", "8c", 0.2265, 0.5166, 0.8121], ["N", "8c", 0.0949, 0.5226, 0.2155], ["N", "8c", 0.1495, 0.7239, 0.0354], ["N", "8c", 0.1972, 0.5732, 0.409], ["N", "8c", 0.2238, 0.1798, 0.8382]]}}, "measured": ["Measured at 150 K: a = 5.123 Å, b = 10.207 Å and c = 14.823 Å (Gál et al., Inorganic Chemistry, 2004; COD 4311197). The relaxed volume is 0.7% smaller. In the measured cell, the relaxed fractional coordinates put every atom within 0.04 Å of its measured place."], "notes_on_the_results": {"notes": ["Relaxed CaSiN₂: space group Pbca, 64 atoms in the primitive cell, 12.02 Å³ per atom, 3.32 g/cm³", "Neighbours: Ca1 has 8 N (4 at 2.43 to 2.46 and 4 at 2.76 to 3.07 Å), 2 Si at 3.03 and 3.10 Å and 1 Ca at 3.04 Å. Ca2 has 6 N (4 at 2.39 to 2.46 and 2 at 2.79 to 3.03 Å), 1 Si at 2.96 Å and 1 Ca at 3.04 Å [2 more N at 3.27 to 3.36 Å]. Si1 and Si2 have 4 N at 1.74 to 1.77 Å [SiN₄ tetrahedron, angles 103 to 121°]. N1 and N3 have 2 Si at 1.75 to 1.77 Å (125 to 128° apart) and 4 Ca (2 at 2.39 to 2.44 and 2 at 2.76 to 3.07 Å). N2 and N4 have 2 Si at 1.74 to 1.76 Å (130 to 134° apart) and 3 Ca (2 at 2.43 to 2.46 and 1 at 2.79 to 3.07 Å). The shortest Si–Si distance is 3.13 Å.", "Formation energy: −1.397 eV per atom, from fcc Ca (space group Fm-3m), Si (space group Fd-3m) and N₂ molecules.", "Magnetism: no moments survive from a start with parallel spins.", "Band gap (vdW-DF-cx): 3.58 eV, direct, at Γ."]}, "run_times": {"this_calculation": ["The learned potential PET-MAD, first guess at the structure, which DFT may not use (64 atoms): 13 s on 4 vCPUs (Intel Xeon).", "VASP, vdW-DF-cx single point, 2 runs (64 atoms): 4.6 min (6 k-points, spin-polarised, light settings) and 46 min (30 k-points) on 32 vCPUs.", "The learned potential PET-OMat, finite-difference Hessian to precondition DFT's relaxation (64 atoms): 16 s on 4 vCPUs (AMD EPYC).", "VASP, vdW-DF-cx relaxation (64 atoms, 6 k-points, 4 steps): 13 min on 32 vCPUs (AMD EPYC).", "VASP, vdW-DF-cx single point with band energies (64 atoms, 16 k-points, bands at 40 k-points): 18 min on 32 vCPUs (Intel Xeon).", "Together these used 44 vCPU-hours."]}}